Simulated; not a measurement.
{"formula": "SiO2", "space_group": "C2/c", "property": "band gap", "method": {"name": "HSE06, without phonons or spin–orbit coupling, but for the values that name the coupling", "program": "dft"}, "notes": ["Coordinates of k are in the reciprocal axes of the conventional cell.", "The remaining notes are on the crystal's structure and ground state.", "A crystal with this formula and space group has been made, but this one began from another, predicted structure, and needn't have the same arrangement of atoms."], "caution": "The crystal's structure or ground state is in some doubt; see the notes after the results.", "values": {"band_gap_eV": 7.43, "gap_type": "indirect", "valence_top_at": "zone-boundary point k = (0.5, 0.5, −0.5)", "conduction_bottom_at": "Γ", "least_direct_gap_eV": 7.49, "least_direct_gap_at": "Γ", "band_gap_with_spin_orbit_eV": 7.43}, "measured": ["Measured on SiO2 (amorphous, fused silica): band gap 9.0 eV (298 K).", "Measured on SiO2 (P42/mnm): optical gap 8.75 eV (single crystal, 290 K, optical absorption threshold).", "Measured on SiO2 (P3221): optical gap 8.5 eV (the onset of absorption, not the exciton's peak, at 80 K, by optical absorption, on a single crystal)."], "structure": {"cell": {"a": 10.795, "b": 8.566, "c": 5.103, "beta": 114.13}, "sites": [["Si", "8f", 0.1575, 0.1003, 0.8659], ["O", "4c", 0.25, 0.25, 0], ["O", "4e", 0, 0.8488, 0.25], ["O", "8f", 0.1902, 0.0355, 0.6043]], "relaxed_in": "r²SCAN", "starting_structure": "a calculated one from the Alexandria database"}, "ground_state": {"method": "r²SCAN", "program": "dft", "energy_above_hull_meV_per_atom": 19, "band_gap_eV": 6.43, "magnetic_order": "none"}, "notes_on_the_results": {"notes": ["Spin–orbit coupling doesn't change the gap in r²SCAN on this structure, and so is taken not to change HSE06's.", "The remaining notes are on the crystal's structure and ground state.", "The crystal lies 19 meV per atom above another structure of this formula, a measured one (COD 9005017) in space group P3_221."], "on_the_method": {"known_error": "In our tests on 19 crystals other than halides to which it gave over 6 eV, HSE06 missed the measured gap, mostly an edge of absorption, by 0.65 eV on average, and was usually too narrow."}}, "run_times": {"this_property": ["HSE06 single point with band energies (12 atoms, 30 k-points, bands at 4 k-points): 14 s on 16 vCPUs (Intel Xeon).", "r²SCAN+SOC single point with band energies (12 atoms, 45 k-points, with a search for the band edges over many further k-points): 5 s on 16 vCPUs (AMD EPYC).", "Together these used 5.1 vCPU-minutes.", "Of these, the runs added for a study of the band edges with spin–orbit coupling (methods run: r²SCAN+SOC) used 80 vCPU-seconds.", "A calculation may also rest on runs that weren't added for it."]}}